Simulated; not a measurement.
{"material": "amorphous In₇₆Ge₂₄ oxide", "family": "amorphous oxide semiconductors", "design": {"base": "In", "second": "Ge", "second_percent": 24, "third": null, "third_percent": 0, "fourth": null, "fourth_percent": 0}, "nominal_atomic_percent": {"Ge": 9.16, "In": 29.01, "O": 61.83}, "method": "One cell of this glass, which learned potentials quenched from the melt and DFT then relaxed. One cell's values scatter about the glass's. Springs kept the hot anions from pairing. So fast a quench leaves more disorder than a real glass has, and the composition may really crystallise or unmix. VASP then calculated the cells in r²SCAN+rVV10 at one k-point, without spin. A cell counts as relaxed if no force is over 0.15 eV/Å. A learned potential proposes how the ions follow a strain or a field, and directions in which it slides are pinned. That can leave one cell's modulus a fifth too high. The moduli are Voigt's averages, an upper bound. Neighbours are counted within 1.32 times the cation's usual distance to its three nearest anions, and their means are over the cations. The mean bond length averages each kind of bond's median. The formation energy is from the elements' crystals and molecules, whose runs had their own cutoff and k-meshes, with no correction. The electrons' responses are plain r²SCAN's. The spectrum is of independent electrons on a finer mesh, with the empty bands raised by HSE06's shift. Tauc's line is fitted where α is 30,000 to 200,000 per cm, and no gap is given where it ends well below the cells' lowest transitions. The index is at 633 nm, from ε∞ in a finite field, with that spectrum's dispersion.", "check_against_measurements": {"summary": "Against measurements on dense films and bulk glasses of oxides and oxynitrides, this method's mean error, and its root-mean-square error in a change, were: density 1% low and 5% (45 cases); Young's modulus 18% low and 21% (29 cases); index 1% high and 3% (34 cases); dielectric constant κ 3% low and 37% (76 cases); Tauc gap 13% low and 23% (31 cases, and 1 with no value). Over amorphous materials of all sorts, they were 1% high and 2% for 50 bond lengths, and 1% high and 13% for 53 coordination numbers. No formation energy or thermal conductivity was compared.", "properties": {"density": {"bar": "met", "least_change_taken_as_resolved": "12%"}, "Young's modulus": {"bar": "missed, with an error in a change of 21% (23% among films), against a bar of 11% and 64% for predicting no change", "least_change_taken_as_resolved": "26%"}, "refractive index": {"bar": "missed, with an error in a change of 4.1% among films, against a bar of 3.5% and 19% for predicting no change", "least_change_taken_as_resolved": "7%"}, "dielectric constant κ": {"bar": "missed, with an error in a change of 37% (45% among films), against a bar of 15% and 90% for predicting no change", "least_change_taken_as_resolved": "57%"}, "mean bond length": {"bar": "missed, with an error in a change of 2.7% among films, against a bar of 2% and 22% for predicting no change", "least_change_taken_as_resolved": "4%"}, "mean coordination number": {"bar": "missed, with an error in a change of 13% (15% among films), against a bar of 10% and 69% for predicting no change", "least_change_taken_as_resolved": "17%"}}}, "atoms_in_the_cell": {"Ge": 9, "In": 28, "O": 60}, "density_g_per_cm3": 6.27, "youngs_modulus_gpa": 93.694, "mean_coordination": 5.351, "mean_bond_length_angstrom": 2.08, "formation_energy_ev_per_atom": -1.773, "bulk_modulus_gpa": 88.127, "shear_modulus_gpa": 35.415, "failures": [], "structure_from_the_learned_potential": {"cubic_cell_side_angstrom": 10.881, "positions_angstrom": {"Ge": [[8.773, 9.462, 3.62], [6.075, 9.953, 2.197], [1.169, 10.711, 6.059], [7.267, 10.18, 8.383], [6.895, 1.825, 0.514], [9.342, 6.835, 1.869], [1.313, 3.697, 10.489], [10.081, 3.792, 2.952], [4.408, 4.344, 4.715]], "In": [[7.793, 4.899, 5.631], [0.903, 2.824, 5.686], [2.895, 4.436, 7.429], [5.797, 3.07, 8.687], [8.466, 7.259, 7.659], [2.932, 7.233, 5.646], [2.669, 1.29, 8.47], [3.425, 5.81, 10.786], [6.039, 8.109, 10.631], [6.977, 2.732, 3.35], [5.952, 1.513, 6.139], [9.012, 10.278, 0.317], [0.487, 0.721, 2.66], [1.746, 5.443, 2.791], [1.036, 8.668, 0.585], [5.548, 6.347, 2.707], [5.773, 8.843, 5.619], [7.205, 5.103, 10.872], [9.105, 0.955, 5.989], [0.546, 6.546, 8.525], [0.014, 9.741, 8.688], [9.498, 3.622, 8.529], [10.691, 7.695, 5.283], [3.664, 0.991, 4.095], [3.537, 1.132, 0.74], [3.474, 9.13, 8.795], [5.329, 6.443, 7.918], [3.184, 8.614, 2.75]], "O": [[4.373, 10.54, 2.409], [7.314, 9.087, 6.985], [2.442, 2.376, 10.267], [2.419, 7.156, 1.356], [5.031, 2.616, 4.283], [2.387, 1.062, 5.742], [9.376, 7.769, 3.377], [2.913, 3.618, 5.412], [9.565, 5.711, 8.767], [9.969, 7.855, 0.625], [4.961, 10.74, 5.318], [7.684, 6.376, 1.598], [10.549, 3.325, 10.266], [4.479, 4.735, 8.857], [6.979, 9.352, 3.653], [1.519, 7.037, 4.067], [1.445, 9.139, 5.368], [4.467, 7.829, 4.233], [10.343, 5.375, 2.054], [10.42, 8.119, 7.448], [7.589, 3.653, 9.495], [5.31, 5.63, 0.744], [7.46, 0.861, 7.592], [10.205, 2.344, 2.046], [1.534, 9.766, 2.278], [8.036, 1.035, 10.404], [6.8, 6.617, 6.487], [2.464, 1.582, 2.486], [9.702, 2.993, 6.571], [2.104, 4.398, 1.033], [9.386, 6.207, 5.907], [7.546, 1.296, 4.735], [1.496, 2.911, 7.721], [5.797, 9.752, 9.245], [10.679, 0.275, 7.169], [6.999, 6.737, 9.377], [6.606, 0.881, 2.044], [7.203, 9.421, 0.917], [0.109, 0.97, 4.744], [3.175, 10.697, 10.103], [1.702, 6.114, 6.884], [4.319, 5.542, 6.113], [6.164, 4.879, 4.112], [8.628, 3.929, 3.884], [8.691, 9.49, 9.193], [3.777, 5.212, 3.284], [4.505, 1.861, 7.689], [6.58, 3.516, 6.684], [9.478, 10.475, 2.397], [0.113, 10.428, 10.654], [1.842, 5.11, 9.471], [2.017, 10.311, 7.742], [4.265, 7.409, 9.678], [9.403, 9.641, 5.195], [4.257, 8.17, 7.048], [0.614, 4.02, 3.969], [5.185, 8.261, 1.745], [7.262, 3.342, 1.36], [1.47, 8.199, 9.469], [5.297, 2.049, 10.681]]}}, "structure_relaxed_by_dft": {"cubic_cell_side_angstrom": 10.854, "positions_angstrom": {"Ge": [[8.751, 9.449, 3.632], [6.058, 9.919, 2.194], [1.16, 10.689, 6.035], [7.255, 10.19, 8.401], [6.9, 1.805, 0.487], [9.327, 6.841, 1.851], [1.299, 3.675, 10.464], [10.053, 3.79, 2.917], [4.405, 4.333, 4.709]], "In": [[7.783, 4.886, 5.623], [0.889, 2.828, 5.659], [2.873, 4.424, 7.42], [5.767, 3.058, 8.672], [8.438, 7.267, 7.649], [2.925, 7.226, 5.638], [2.641, 1.285, 8.431], [3.428, 5.779, 10.756], [6.033, 8.079, 10.608], [6.964, 2.72, 3.328], [5.931, 1.514, 6.117], [9.013, 10.2, 0.327], [0.488, 0.721, 2.636], [1.751, 5.43, 2.775], [1.083, 8.675, 0.564], [5.544, 6.329, 2.702], [5.774, 8.813, 5.616], [7.2, 5.081, 10.84], [9.079, 0.955, 5.982], [0.53, 6.526, 8.513], [0.031, 9.725, 8.666], [9.467, 3.602, 8.5], [10.672, 7.663, 5.276], [3.648, 0.983, 4.085], [3.534, 1.133, 0.741], [3.477, 9.107, 8.783], [5.318, 6.423, 7.893], [3.168, 8.585, 2.761]], "O": [[4.356, 10.516, 2.412], [7.291, 9.096, 6.994], [2.437, 2.359, 10.229], [2.419, 7.139, 1.345], [5.017, 2.604, 4.254], [2.382, 1.073, 5.736], [9.355, 7.753, 3.376], [2.903, 3.607, 5.403], [9.522, 5.692, 8.761], [9.96, 7.886, 0.622], [4.945, 10.709, 5.311], [7.668, 6.371, 1.584], [10.501, 3.302, 10.244], [4.462, 4.722, 8.85], [6.956, 9.318, 3.662], [1.514, 7.02, 4.053], [1.452, 9.119, 5.339], [4.46, 7.815, 4.232], [10.328, 5.375, 2.015], [10.401, 8.106, 7.426], [7.569, 3.61, 9.476], [5.309, 5.593, 0.745], [7.443, 0.893, 7.584], [10.182, 2.336, 2.016], [1.519, 9.735, 2.295], [8.009, 0.964, 10.343], [6.777, 6.632, 6.445], [2.451, 1.592, 2.477], [9.652, 3.008, 6.53], [2.106, 4.367, 1.033], [9.36, 6.193, 5.899], [7.527, 1.286, 4.717], [1.452, 2.909, 7.703], [5.775, 9.749, 9.251], [10.655, 0.301, 7.167], [6.989, 6.71, 9.347], [6.592, 0.871, 2.025], [7.205, 9.364, 0.933], [0.103, 0.965, 4.724], [3.137, 10.633, 10.12], [1.682, 6.104, 6.864], [4.3, 5.535, 6.11], [6.158, 4.872, 4.106], [8.601, 3.937, 3.853], [8.68, 9.438, 9.175], [3.774, 5.203, 3.275], [4.477, 1.853, 7.663], [6.535, 3.526, 6.667], [9.445, 10.467, 2.403], [0.134, 10.431, 10.633], [1.827, 5.092, 9.445], [2.017, 10.273, 7.718], [4.263, 7.383, 9.656], [9.379, 9.619, 5.213], [4.244, 8.161, 7.039], [0.609, 4.017, 3.945], [5.167, 8.24, 1.744], [7.283, 3.321, 1.338], [1.478, 8.17, 9.438], [5.287, 2.037, 10.647]]}}, "run_times": ["melt and quench on the learned potential PET-MAD-S 1.6 (with VASP's single points, to correct its pressure), 6 runs (97 to 102 atoms): 4,016 to 4,612 s each on 16 vCPUs (AMD EPYC, Intel Xeon).", "r²SCAN+rVV10 relaxation in VASP, 6 runs (97 to 102 atoms): 833 to 3,233 s each on 16 vCPUs (AMD EPYC).", "r²SCAN response to a field in VASP, 4 runs (97 to 102 atoms): 1,201 to 2,469 s each on 16 vCPUs (AMD EPYC, Intel Xeon).", "r²SCAN+rVV10 force constants in VASP, 4 runs (97 to 102 atoms): 1,560 to 2,314 s each on 16 vCPUs (AMD EPYC, Intel Xeon).", "r²SCAN+rVV10 elastic constants in VASP, 6 runs (97 to 102 atoms): 2,520 to 4,683 s each on 16 vCPUs (AMD EPYC).", "HSE06 levels in VASP, 4 runs (97 to 102 atoms): 306 to 429 s each on 16 vCPUs (AMD EPYC).", "r²SCAN optical spectrum in VASP, 4 runs (97 to 102 atoms): 1,241 to 2,185 s each on 16 vCPUs (AMD EPYC, Intel Xeon)."]}